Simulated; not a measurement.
{"formula": "Ba2CeMg2Bi4", "space_group": "C2/m", "property": "plasma frequency and Fermi velocity", "method": {"name": "r²SCAN+rVV10", "program": "The DFT code and BoltzTraP2 26.3.1", "known_error": "In our tests on 28 metals, its plasma frequencies missed the measured ones by 13% in the median and were mostly too high, most of all in the magnets Fe and FeSn, at 1.7 and 2.6 times the measured."}, "notes": ["BoltzTraP2 interpolated the bands from 3650 irreducible k-points. The sums over the Fermi surface are at 300 K, without spin–orbit coupling. The plasma frequency is Drude's, unscreened. All electrons are taken to have one mean free path λ, which isn't calculated. Correlations that make electrons heavier are left out.", "These are the figures of the magnetic order that is given, and can change much with that order.", "Where Ce's 4f states lie at the Fermi level, their correlation can make the real velocity and plasma frequency far lower.", "The remaining notes are on the crystal's structure and ground state.", "r²SCAN leaves the 4f electron of trivalent Ce at the Fermi level, which can make an insulator a metal. A partly filled 4f shell has several states in r²SCAN, and a calculation can end in one that is up to 0.1 eV per atom above the lowest.", "r²SCAN+rVV10 can give a metal moments that are too large, or that the real one lacks, and can choose the wrong order."], "caution": "Some of these results are doubtful; see the notes after them.", "values": {"plasma_frequency_eV": 2.13, "rms_fermi_velocity_1e5_m_per_s": 6.64, "resistivity_times_mean_free_path_1e-16_ohm_m2": 76.8, "lowest_plasma_frequency_eV": 0.21, "highest_plasma_frequency_eV": 3.67, "resistivity_times_mean_free_path_along_best_axis_1e-16_ohm_m2": 26.0, "resistivity_times_mean_free_path_along_worst_axis_1e-16_ohm_m2": null}, "structure": {"cell": {"a": 17.279, "b": 4.915, "c": 7.793, "beta": 109.65}, "sites": [["Ba", "4i", 0.1368, 0, 0.5849], ["Ce", "2a", 0, 0, 0], ["Mg", "4i", 0.3296, 0, 0.0117], ["Bi", "4i", 0.2051, 0, 0.2014], ["Bi", "4i", 0.4976, 0, 0.2774]], "relaxed_in": "r²SCAN+rVV10", "starting_structure": "a calculated one from the Alexandria database"}, "ground_state": {"method": "r²SCAN+rVV10", "program": "dft", "energy_above_hull_meV_per_atom": 10, "magnetic_order": "antiferromagnetic", "kind_of_order_is_decided_in_this_method": false}, "notes_on_the_results": {"notes": ["The plasma frequency is 3.67 eV along c, 0.33 along b and 0.21 normal to the bc plane, with a root mean square of 2.13. On their own k-mesh, these sums have 0.14 states per eV and atom at the Fermi level.", "The resistivity times λ is 26.0 × 10⁻¹⁶ Ω m² along c, 2200 along b and 7900 normal to the bc plane, with a harmonic mean of 76.8. A product of over 999 isn't given as a value, since it is only rough, and the k-mesh's noise can make it far too low.", "Its free electrons move almost only along one direction. Such a metal often opens a gap by a Peierls distortion, which needs a larger cell or less symmetry than the relaxation allows.", "The remaining notes are on the crystal's structure and ground state.", "The magnetic order is undecided, since the lowest states are too close to rank with confidence."]}, "run_times": {"this_property": ["r²SCAN+rVV10 single point with band energies, 14 runs (18 atoms, 150 k-points, spin-polarised): from 4.2 min (bands at 190 k-points) to 11 min (bands at 320 k-points) on 16 vCPUs (Intel Xeon), summing to 1.8 h.", "BoltzTraP2, band interpolation and Boltzmann transport, 4 runs (18 atoms, 10 bands): from 3 s (61 irreducible k-points) to 8 s (1,388 irreducible k-points) on 4 vCPUs, summing to 18 s.", "BoltzTraP2, band interpolation and Boltzmann transport (18 atoms, 10 bands, 3,650 irreducible k-points): 23 s on 32 vCPUs (AMD EPYC).", "Together these used 30 vCPU-hours."]}}